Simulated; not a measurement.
{"formula": "PtSi", "space_group": "Pnma", "property": "relaxed structure and ground state", "method": {"name": "optB88-vdW", "program": "VASP 6.6.1", "in_general": "The crystal is relaxed with density functional theory in VASP, a plane-wave PAW code, using optB88-vdW, a nonlocal van der Waals functional, with spin. DFT starts from a learned potential's guess (PET-MAD or PET-OMat) where that lies near the starting structure, and from the starting structure too where the guess goes far. A few collinear magnetic orders are tried wherever a moment survives, and the relaxation keeps the starting symmetry unless such an order lowers it. All this is at 0 K, for perfectly ordered crystals, without zero-point energy, spin–orbit coupling or a Hubbard U. VASP gives the energies, forces and stresses, and our own optimiser moves the atoms and the cell, with the stress corrected for the finite cutoff."}, "structure": {"cell": {"a": 5.709, "b": 3.642, "c": 5.995}, "sites": [["Pt", "4c", 0.0091, 0.25, 0.1948], ["Si", "4c", 0.3197, 0.25, 0.9163]], "relaxed_in": "optB88-vdW", "starting_structure": "a measured one from the Crystallography Open Database", "before_relaxation": {"space_group": "Pnma", "cell": {"a": 5.577, "b": 3.587, "c": 5.916}, "sites": [["Pt", "4c", 0.0044, 0.25, 0.1922], ["Si", "4c", 0.323, 0.25, 0.917]]}}, "values": {"volume_Å3_per_atom": 15.58, "density_g_per_cm3": 11.89, "formation_energy_eV_per_atom": -0.588, "band_gap_eV": 0.0, "magnetic_order": "none"}, "measured": ["Measured at an unlisted temperature: a = 5.577 Å, b = 3.587 Å and c = 5.916 Å (Graeber et al., Acta Crystallographica B 29, 1991, 1973; COD 2106969). The relaxed volume is 5.3% larger. In the measured cell, the relaxed fractional coordinates put every atom within 0.03 Å of its measured place."], "notes_on_the_results": {"notes": ["Relaxed PtSi: space group Pnma, 8 atoms in the primitive cell, 15.58 Å³ per atom, 11.89 g/cm³", "Neighbours: Pt has 6 Si at 2.44 to 2.70 Å and 4 Pt (2 at 2.93 and 2 at 2.96 Å). Si has 6 Pt at 2.44 to 2.70 Å. The shortest Si–Si distance is 2.93 Å.", "Formation energy: −0.588 eV per atom, from fcc Pt (space group Fm-3m) and Si (space group Fd-3m).", "Magnetism: no moments. No lower state came from starting with parallel spins.", "Band gap (optB88-vdW): none, so it is a metal. Its electrons could fill whole bands, but these overlap the next by at least 1.56 eV. The density of states at the Fermi level, averaged over about 0.1 eV, is 0.25 per eV per atom."]}, "run_times": {"this_calculation": ["VASP, optB88-vdW single point, 4 runs (8 atoms): from 23 s (54 k-points, spin-polarised, light settings) to 81 s (180 k-points, spin-polarised, light settings) on 16 vCPUs (AMD EPYC), summing to 3.4 min.", "The learned potential PET-OMat, finite-difference Hessian to precondition DFT's relaxation, 2 runs (8 atoms): 9 s each on 4 vCPUs (AMD EPYC).", "VASP, optB88-vdW relaxation, 2 runs (8 atoms): 2.5 min (160 k-points, 5 steps) and 2.5 min (400 k-points, 4 steps) on 16 vCPUs (AMD EPYC).", "VASP, optB88-vdW single point with band energies (8 atoms, 350 k-points, bands at 190 k-points): 1.8 min on 16 vCPUs (AMD EPYC).", "Together these used 2.7 vCPU-hours."]}}